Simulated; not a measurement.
{"formula": "Tl2PrScTe4", "space_group": "P2/m", "property": "band gap", "method": {"name": "HSE06, without phonons or spin–orbit coupling", "program": "our DFT code", "known_error": "We have no test on a narrow gap among heavy atoms with 4f electrons in the core, and in our tests on 56 compounds of Tl, Pb or Bi, HSE06 without spin–orbit coupling missed the measured gap by 0.5 eV on average, and was usually too wide."}, "notes": ["Spin–orbit coupling, which is left out, may narrow or close this gap.", "In our tests on 202 insulators with thallium, it took 0.15 eV off the gap in the median, and up to 1.0.", "Real 4f levels can lie within the gap, and absorb light below it.", "The gap with spin–orbit coupling isn't calculated, since our PAW files with 4f electrons in the core are only scalar-relativistic.", "Coordinates of k are in the reciprocal axes of the conventional cell.", "The remaining notes are on the crystal's structure and ground state.", "Pr is calculated as trivalent, with its 4f electrons held in the core, so their moment and levels are left out. Its PAW file is pslibrary's, regenerated with an added f projector that was set by agreement with VASP."], "caution": "The crystal's structure or ground state is in some doubt; see the notes after the results.", "structure": {"cell": {"a": 7.642, "b": 4.392, "c": 8.439, "beta": 107.35}, "sites": [["Tl", "1a", 0, 0, 0], ["Tl", "1e", 0.5, 0.5, 0], ["Pr", "1f", 0, 0.5, 0.5], ["Sc", "1g", 0.5, 0, 0.5], ["Te", "2m", 0.2585, 0, 0.7196], ["Te", "2n", 0.2816, 0.5, 0.2906]], "relaxed_in": "r²SCAN+rVV10", "starting_structure": "a calculated one from the Alexandria database"}, "values": {"band_gap_eV": 0.55, "gap_type": "indirect", "valence_top_at": "zone-boundary point k = (0, 0, 0.5)", "conduction_bottom_at": "zone-boundary point k = (0.5, 0.5, 0)", "least_direct_gap_eV": 0.71, "least_direct_gap_at": "zone-boundary point k = (0, 0, 0.5)", "band_gap_with_spin_orbit_eV": null}, "ground_state": {"method": "r²SCAN+rVV10", "program": "our DFT code", "energy_above_hull_meV_per_atom": 22, "band_gap_eV": 0.27, "magnetic_order_without_4f_moments": "none"}, "notes_on_the_results": {"notes": ["The remaining notes are on the crystal's structure and ground state.", "A further run in VASP shows that spin–orbit coupling may open, close or invert a gap in the ground state."]}, "run_times": {"this_property": ["Our DFT code, HSE06 single point with band energies, 2 runs (8 atoms, 54 k-points, bands at 5 k-points): 1.8 to 1.9 min each on 16 vCPUs (AMD EPYC)."]}}